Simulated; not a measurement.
{"fragment": "Mo((CH3)3CN)2Cl2", "formula": "MoC8H18N2Cl2", "covered_by": "N*, 12 in the cell, or 6.8 a nm²", "face": "Mo(110)", "about": "Part of a network of reactions for the thermal atomic layer deposition of Mo on itself. The slab was cut from the crystal at rev-vdW-DF2's lattice (a = 3.149 Å), and is 6.7 Å thick, with its lowest 50% of atoms held. In rev-vdW-DF2's tests of this slab with Cl, CO and an adatom, a finer k-mesh than the energies' moved an energy of adsorption by up to 0.03 eV (1.5%), a wider cell (where the site was the same) by 0.02 eV (0.8%), and more held layers by 0.02 eV (0.9%), where the percentages are of those energies' mean size. ", "method": "Plane-wave PAW DFT in our DFT code. rev-vdW-DF2 made the structures and vibrations, from starts that learned potentials proposed, and r²SCAN+rVV10, optB88-vdW and RPBE are single points on those structures. optB88-vdW is close kin to rev-vdW-DF2, so their agreement shows little. RPBE has no dispersion, so it binds large fragments too weakly, to the slab and to each other. A star marks what is adsorbed. Energies are electronic, with no zero-point energy unless they say so. PET-MAD ran with D3 dispersion. The slab is Mo100, with its lowest 50 atoms held, in a cell of 1.75 nm² by 25 Å, with a dipole correction. Its k-mesh is 2×2 shifted for structures and 3×3 for energies, which are extrapolated from a Gaussian smearing of 0.2 eV. Each energy had a search for lower electronic states. rev-vdW-DF2's also tested for a magnet, and the other methods have spin only where it found one. In a bond or a structure the slab's atoms are marked (s) and the layer's (l), and z is from the slab's highest atom under the layer alone. Atoms count as bonded within 1.22 times the sum of their covalent radii plus 0.1 Å, and hollows of different stacking aren't told apart. Wavenumbers are with the slab held still, so by the reduced mass the stretch of a bond to one of its atoms is too low, by up to about half where that atom is much the lighter. The layer is held still too, so the stretch of a heavy atom's bond to one of its light atoms can be several times too low. The layer's copies are spectators, and whatever the equation names is added to them. Every structure has that same count, which stay whole on the slab but are arranged anew, and its energy is taken against the layer alone, as its own search arranged it, which needn't be the lowest way. What is added can squeeze the spectators into the rest of a small cell, which can cost more than on a wide face at this coverage. Only a metal atom that is added, bare or in a complex, may bond to spectators, and not if one of its ligands is their like. Any other bond to one counts as another species, and so as another step. Whether such a layer would form, or last at a process's temperature, isn't tested here.", "the_layer_alone_in_rev-vdW-DF2": {"copies_by_their_bonds": {"N to 3 Mo": 8, "N to 4 Mo": 4}}, "known_errors": ["Against 9 binding energies of H, O and small molecules on Ru, Rh and Ir, derived from measurements, the mean absolute error was 0.33 eV (29% of the mean size) in rev-vdW-DF2, 0.49 (43%) in r²SCAN+rVV10, 0.33 (29%) in optB88-vdW and 0.29 (25%) in RPBE. In rev-vdW-DF2, all of them were too strong. RPBE's error is mostly that of NH₃ and two alkanes, which it binds too weakly or not at all. In rev-vdW-DF2, 7 differences between them of over 0.2 eV (0.61 on average) were 25% off, and 100% had the right sign. So rev-vdW-DF2 missed our pass mark (0.2 eV and 25%, with differences under 50% off and 85% right in sign). Trends between faces are barely tested. No measured case had a halogen, a precursor or a large ligand, or was on Mo or a compound.", "In all 26 whole reactions that were checked against tabulated enthalpies (of metal halides, carbonyls and RuO₄), all four methods put the way from the gaseous precursor to the film too far uphill, by a mean 1.6 to 1.9 eV a molecule (47% to 57% of the mean size). Their spread doesn't show this error, and how it's shared among the steps is unknown.", "That check is of clean faces. Among spectators only two values were checked, water's binding among O on Ru and CO's barrier to burning among O on Rh (with 0.44 of a layer, against the measured 0.5), and the mean absolute error was 0.18 eV (20% of the mean size) in rev-vdW-DF2, 0.33 (37%) in r²SCAN+rVV10, 0.18 (21%) in optB88-vdW and 0.27 (30%) in RPBE. These are too few for a pass.", "A lower arrangement may exist. A fragment that is no step's reactant has seldom had such a start.", "Of 161 random states and tops on covered faces, a search twice as long from another seed found one lower by over 0.1 eV for 29 (18%), by 1.12 eV at most, and only a higher one for 25. It found one for 1 of the 2 that had none.", "In 14 random cases with no spin in the narrower cells, VASP's r²SCAN+rVV10 gave the saddles' heights over their two ends within 0.008 eV of this program's on average (1.0% of their mean size), and 0.04 eV at worst."], "search": "The learned potential PET-MAD relaxed 56 starts, and then 64 changes to the lowest. The starts brought the free molecule down onto the layer or into a hole in it, or took its poses from the clean face, so a lower form may lie behind a barrier. One more had DFT's state on the clean face, held while the spectators settled. Some were set aside, as it broke up (17 starts). Another learned potential relaxed the lowest again. DFT relaxed 3 of the proposed structures.", "reaction": "Mo((CH3)3CN)2Cl2(g) → Mo((CH3)3CN)2Cl2*", "its_energy_eV": {"covered": {"rev-vdW-DF2": -3.33, "r²SCAN+rVV10": -3.85, "optB88-vdW": -3.4, "RPBE": 0.24, "range": "4.09 eV, 151% of their mean size (0.52 eV without RPBE)", "signs": "differ, but only by RPBE's"}, "clean": {"rev-vdW-DF2": -5.53, "r²SCAN+rVV10": -6.12, "optB88-vdW": -5.54, "RPBE": -2.32}}, "rise_from_the_clean_face_eV": {"rev-vdW-DF2": 2.21, "r²SCAN+rVV10": 2.27, "optB88-vdW": 2.14, "RPBE": 2.56, "range": "0.42 eV, 18% of their mean size (0.13 eV without RPBE)", "signs": "agree"}, "entrance": "PET-MAD pressed the molecule through the layer onto the slab and lifted it off in several ways, and DFT relaxed only the highest point of the lowest one or two, with the height of its centre held and springs that keep its bonds from stretching far, which can raise it. A point whose layer then moved by over 0.8 Å is passed over, so the easiest way in may be lower. It lay 3.1 Å from the slab, and at -0.63 eV against the free molecule in rev-vdW-DF2. So no clear barrier over the gas was seen, but the potential may hide one further in.", "in_rev-vdW-DF2": {"bonded": "Mo to 4 Mo; N to 2 Mo; N to 1 Mo; Cl to 2 Mo; Cl to 1 Mo", "bonded_on_the_clean_face": "Mo to 3 Mo; N to 1 Mo (×2); Cl to 3 Mo (×2)", "bonds_to_the_slab_Å": {"Mo1–Mo(s)": [2.4, 2.85, 2.91, 3.18], "N15–Mo(s)": [2.13, 2.37], "N29–Mo(s)": [1.94], "Cl30–Mo(s)": [2.54, 2.72], "Cl31–Mo(s)": [2.61]}, "own_bonds_Å": {"C2–C6": 1.53, "C6–C7": 1.54, "C6–C11": 1.53, "Mo1–N15": 1.97, "C6–N15": 1.52, "C16–C20": 1.54, "C20–C21": 1.54, "C20–C25": 1.54, "Mo1–N29": 1.98, "C20–N29": 1.5, "Mo1–Cl30": 2.85, "Mo1–Cl31": 2.44}, "bader_charge_e": -1.4, "bader_charges_e": {"Mo1": 1.21, "C2": 0.01, "C6": 0.31, "C7": -0.01, "C11": 0.01, "N15": -1.15, "C16": 0.01, "C20": 0.33, "C21": 0.0, "C25": 0.03, "N29": -1.11, "Cl30": -0.56, "Cl31": -0.57}, "work_function_eV": {"the_layer_alone": 5.23, "with_it": 4.5}, "wavenumbers_cm-1": "52 66 78 89 93 107 123 129 139 145 166 171 186 194 196 202 212 217 229 239 255 265 273 282 291 309 315 373 382 391 393 474 486 503 516 588 613 767 769 851 887 893 897 906 909 921 931 997 1000 1005 1009 1135 1145 1189 1196 1197 1209 1332 1336 1339 1348 1367 1375 1409 1415 1419 1421 1423 1431 1438 1439 1444 1451 1460 1460 2916 2940 2941 2946 2949 2959 2986 2995 3005 3007 3009 3015 3021 3028 3031 3041 3051 3057", "to_the_nearest_spectators_Å": ["H13–N(l) 2.35", "H13–N(l) 2.69", "H4–N(l) 2.70"], "structure_Å": "Mo1 0.00 0.00 1.92; C2 2.45 2.88 3.23; H3 3.04 1.96 3.12; H4 2.79 3.61 2.49; H5 2.64 3.30 4.23; C6 0.95 2.59 3.08; C7 0.53 1.72 4.28; H8 0.68 2.29 5.21; H9 -0.54 1.48 4.22; H10 1.13 0.80 4.36; C11 0.11 3.86 3.14; H12 -0.96 3.64 3.05; H13 0.38 4.58 2.34; H14 0.30 4.38 4.09; N15 0.71 1.83 1.78; C16 -1.92 -0.91 4.68; H17 -1.61 -1.93 4.39; H18 -2.53 -1.00 5.59; H19 -1.02 -0.34 4.94; C20 -2.75 -0.25 3.57; C21 -3.95 -1.17 3.27; H22 -4.64 -0.70 2.55; H23 -3.62 -2.15 2.89; H24 -4.52 -1.34 4.20; C25 -3.28 1.13 4.00; H26 -3.90 1.57 3.21; H27 -3.91 1.01 4.91; H28 -2.47 1.83 4.23; N29 -1.93 -0.06 2.34; Cl30 -0.51 -2.80 2.03; Cl31 2.23 -0.85 2.46; Mo(s) -2.52 -0.37 0.52; Mo(s) -0.06 -0.78 -0.36; Mo(s) -0.81 1.92 -0.03; Mo(s) 1.76 1.77 -0.06; Mo(s) -1.96 -3.02 -0.26; Mo(s) 0.66 -3.30 -0.17; Mo(s) 2.73 -0.81 -0.10; N(l) 2.12 5.33 0.95; N(l) -1.42 6.00 0.95; N(l) 4.97 3.32 0.92"}, "doubts": ["Some of these results are doubtful; see the notes after them."], "notes_on_the_results": {"doubts": ["Mo((CH3)3CN)2Cl2*, with the layer, moves an atom of the slab by about 0.89 Å, so it doesn't simply lie on the face as that was cut.", "On PET-MAD 17 of 56 starts of Mo((CH3)3CN)2Cl2* broke up, so it may split where it reaches the slab, as most of those starts put it in a ready hole in the layer. Its state is only the lowest that stayed whole.", "In rev-vdW-DF2 1 of 5 starts of Mo((CH3)3CN)2Cl2* on the clean face didn't stay as they were. The lowest of those became Mo((CH3)3CN)2Cl* + Cl*, 0.01 eV below the given state, which may be short-lived.", "On PET-MAD 58 of 112 starts of Mo((CH3)3CN)2Cl2* on the clean face broke up, so it may split as it lands. Its state is only the lowest that stayed whole."]}, "run_times": ["a search for a fragment's layers with the learned potential PET-MAD (137 atoms): 4,764 s on 16 vCPUs (AMD EPYC).", "anneals by molecular dynamics, and relaxations with a learned potential, and not DFT (112 atoms): 35 s on one shared H100.", "relaxations with a learned potential, and not DFT, 2 runs (112 to 143 atoms): 1 to 2 s each on one shared H100.", "rev-vdW-DF2 relaxation of a slab in our DFT code, 8 runs (112 to 143 atoms): 151 to 1,485 s each on 16 vCPUs (AMD EPYC, Intel Xeon).", "rev-vdW-DF2 single point on a slab in our DFT code, with a search for lower electronic states, 5 runs (112 atoms): 185 to 724 s each on 16 vCPUs (AMD EPYC, Intel Xeon).", "a search for a fragment's poses with the learned potential PET-MAD (131 atoms): 2,173 s on 16 vCPUs (AMD EPYC).", "a search for a fragment's poses among spectators with the learned potential PET-MAD (143 atoms): 1,601 s on 16 vCPUs (Intel Xeon).", "a search for spectators' places around a held fragment with the learned potential PET-MAD (143 atoms): 169 s on 16 vCPUs (AMD EPYC).", "r²SCAN+rVV10 single point on a slab in our DFT code, with a search for lower electronic states, 4 runs (112 to 143 atoms): 483 to 741 s each on 16 vCPUs (AMD EPYC, Intel Xeon).", "optB88-vdW single point on a slab in our DFT code, with a search for lower electronic states, 4 runs (112 to 143 atoms): 105 to 252 s each on 16 vCPUs (AMD EPYC, Intel Xeon).", "RPBE single point on a slab in our DFT code, with a search for lower electronic states, 4 runs (112 to 143 atoms): 73 to 190 s each on 16 vCPUs (AMD EPYC, Intel Xeon).", "a run of our DFT code that needed more memory, 2 runs (143 atoms): 344 to 387 s each on 16 vCPUs (AMD EPYC, Intel Xeon).", "rev-vdW-DF2 single point on a slab in our DFT code, with a search for lower electronic states, 2 runs (143 atoms): 377 to 651 s each on 32 vCPUs (AMD EPYC, Intel Xeon).", "rev-vdW-DF2 force constants of an adsorbate by finite differences in our DFT code, 6 runs (143 atoms): 1,189 to 2,869 s each on 16 vCPUs (AMD EPYC, Intel Xeon).", "rev-vdW-DF2 relaxation with a molecule's height held in our DFT code, with the learned potential PET-MAD choosing the steps, 2 runs (143 atoms): 443 to 567 s each on 16 vCPUs (AMD EPYC)."]}